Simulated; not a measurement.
{"formula": "ZrP2S7", "space_group": "Fddd", "property": "electric field gradients and quadrupole couplings", "method": {"name": "r²SCAN+rVV10", "program": "dft", "known_error": "In our tests on 74 crystals, 83 quadrupole couplings of various elements lay typically 10% from the measured ones, and within 25% four times in five, though small ones can be far off."}, "notes": ["The gradients are for atoms at rest. Vzz is the tensor's principal value of largest size. A coupling is the size of eQVzz/h, for the isotope's tabulated quadrupole moment Q (Stone, IAEA, INDC(NDS)-0833, 2021). A site's number counts its element's sites in the structure's order.", "The remaining notes are on the crystal's structure and ground state.", "The gap in r²SCAN+rVV10 is typically 20 to 30% too narrow, by our tests."], "caution": "Some of these results are doubtful; see the notes after them.", "structure": {"origin_choice": 2, "cell": {"a": 8.622, "b": 14.912, "c": 29.794}, "sites": [["Zr", "16g", 0.125, 0.125, 0.0152], ["P", "32h", 0.1294, 0.317, 0.182], ["S", "16f", 0.125, 0.4011, 0.125], ["S", "32h", 0.0318, 0.2836, 0.4242], ["S", "32h", 0.0751, 0.0039, 0.9474], ["S", "32h", 0.0889, 0.3441, 0.732]], "relaxed_in": "r²SCAN+rVV10", "starting_structure": "a calculated one from the Materials Project"}, "values": {"sites": {"Zr": {"Vzz_1e21_V_per_m2": -6.39, "asymmetry": 0.96, "isotope": "91Zr", "quadrupole_coupling_size_MHz": 27.2, "highest_NQR_line_MHz": 7.24}, "P": {"Vzz_1e21_V_per_m2": -2.95, "asymmetry": 0.88}, "S1": {"Vzz_1e21_V_per_m2": -18.8, "asymmetry": 0.74, "Vzz_axis": "along a", "isotope": "33S", "quadrupole_coupling_size_MHz": 31.6, "highest_NQR_line_MHz": 17.2}, "S2": {"Vzz_1e21_V_per_m2": 16.0, "asymmetry": 0.48, "Vzz_axis": "towards a neighbouring P", "isotope": "33S", "quadrupole_coupling_size_MHz": 26.9, "highest_NQR_line_MHz": 14.0}, "S3": {"Vzz_1e21_V_per_m2": 14.3, "asymmetry": 0.34, "Vzz_axis": "towards a neighbouring P", "isotope": "33S", "quadrupole_coupling_size_MHz": 24.0, "highest_NQR_line_MHz": 12.2}, "S4": {"Vzz_1e21_V_per_m2": 17.6, "asymmetry": 0.42, "Vzz_axis": "towards a neighbouring P", "isotope": "33S", "quadrupole_coupling_size_MHz": 29.6, "highest_NQR_line_MHz": 15.2}}}, "ground_state": {"method": "r²SCAN+rVV10", "program": "dft", "energy_above_hull_meV_per_atom": 0, "magnetic_order": "none"}, "notes_on_the_results": {"notes": ["By Löwdin's projections, S1's p orbital along the axis of Vzz holds 1.80 electrons, and the two across it 1.27 each on average; S2's p orbital along the axis of Vzz holds 1.18 electrons, and the two across it 1.65 each on average; S4's p orbital along the axis of Vzz holds 1.16 electrons, and the two across it 1.67 each on average. These counts move charge from anions to cations, so they compare only between sites with like neighbours, and to about 0.03 electron. In our tests such counts followed large changes of a gradient, but not always those of about 10%.", "Where the asymmetry is near 1, Vzz's sign and axis say little."]}, "run_times": {"this_property": ["r²SCAN+rVV10 single point with electric field gradients (40 atoms, 48 k-points): 27 s on 16 vCPUs (AMD EPYC).", "r²SCAN+rVV10 single point (40 atoms, 48 k-points): 34 s on 16 vCPUs (AMD EPYC).", "Together these used 16 vCPU-minutes."]}}